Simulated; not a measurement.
{"formula": "C10H14N8O2", "space_group": "P-1", "property": "electric field gradients and quadrupole couplings", "method": {"name": "r²SCAN+rVV10", "program": "dft", "known_error": "In our tests on 74 crystals, 83 quadrupole couplings of various elements lay typically 10% from the measured ones, and within 25% four times in five, though small ones can be far off."}, "notes": ["The gradients are for atoms at rest. Vzz is the tensor's principal value of largest size. A coupling is the size of eQVzz/h, for the isotope's tabulated quadrupole moment Q (Stone, IAEA, INDC(NDS)-0833, 2021). A site's number counts its element's sites in the structure's order.", "Our tests had no ²H, and no ¹⁴N in a molecule. Where water or a CH₃, NH₃ or NH₄ group turns, a measured coupling is an average, and can be far smaller."], "caution": "Some of these results are doubtful; see the notes after them.", "values": {"sites": {"C1": {"Vzz_1e21_V_per_m2": 3.08, "asymmetry": 0.07}, "C2": {"Vzz_1e21_V_per_m2": 2.47, "asymmetry": 0.52}, "C3": {"Vzz_1e21_V_per_m2": 2.25, "asymmetry": 0.81}, "C4": {"Vzz_1e21_V_per_m2": 3.9, "asymmetry": 0.58}, "C5": {"Vzz_1e21_V_per_m2": 3.85, "asymmetry": 0.51}, "H1": {"Vzz_1e21_V_per_m2": 2.93, "asymmetry": 0.05, "isotope": "2H", "quadrupole_coupling_size_MHz": 0.202, "highest_NQR_line_MHz": 0.154}, "H2": {"Vzz_1e21_V_per_m2": 2.68, "asymmetry": 0.07, "isotope": "2H", "quadrupole_coupling_size_MHz": 0.186, "highest_NQR_line_MHz": 0.142}, "H3": {"Vzz_1e21_V_per_m2": 2.8, "asymmetry": 0.04, "isotope": "2H", "quadrupole_coupling_size_MHz": 0.193, "highest_NQR_line_MHz": 0.147}, "H4": {"Vzz_1e21_V_per_m2": 3.62, "asymmetry": 0.12, "isotope": "2H", "quadrupole_coupling_size_MHz": 0.25, "highest_NQR_line_MHz": 0.195}, "H5": {"Vzz_1e21_V_per_m2": 3.03, "asymmetry": 0.16, "isotope": "2H", "quadrupole_coupling_size_MHz": 0.21, "highest_NQR_line_MHz": 0.166}, "H6": {"Vzz_1e21_V_per_m2": 3.52, "asymmetry": 0.15, "isotope": "2H", "quadrupole_coupling_size_MHz": 0.243, "highest_NQR_line_MHz": 0.192}, "H7": {"Vzz_1e21_V_per_m2": 3.41, "asymmetry": 0.12, "isotope": "2H", "quadrupole_coupling_size_MHz": 0.236, "highest_NQR_line_MHz": 0.184}, "O": {"Vzz_1e21_V_per_m2": -13.4, "asymmetry": 0.86, "isotope": "17O", "quadrupole_coupling_size_MHz": 8.28, "highest_NQR_line_MHz": 2.24}, "N1": {"Vzz_1e21_V_per_m2": -7.46, "asymmetry": 0.87, "Vzz_axis": "at 46° to its shortest bond (to C)", "isotope": "14N", "quadrupole_coupling_size_MHz": 3.69, "highest_NQR_line_MHz": 3.57}, "N2": {"Vzz_1e21_V_per_m2": -9.04, "asymmetry": 0.24, "Vzz_axis": "at 57° to its shortest bond (to C)", "isotope": "14N", "quadrupole_coupling_size_MHz": 4.47, "highest_NQR_line_MHz": 3.62}, "N3": {"Vzz_1e21_V_per_m2": -9.1, "asymmetry": 0.24, "Vzz_axis": "at 58° to its shortest bond (to C)", "isotope": "14N", "quadrupole_coupling_size_MHz": 4.5, "highest_NQR_line_MHz": 3.65}, "N4": {"Vzz_1e21_V_per_m2": -6.6, "asymmetry": 0.4, "Vzz_axis": "at 89° to the line to its nearest atom, an H", "isotope": "14N", "quadrupole_coupling_size_MHz": 3.26, "highest_NQR_line_MHz": 2.77}}}, "structure": {"cell": {"a": 5.927, "b": 7.199, "c": 7.406, "alpha": 103.78, "beta": 107.81, "gamma": 97.53}, "sites": [["C", "2i", 0.0346, 0.1679, 0.257], ["C", "2i", 0.0564, 0.7375, 0.4052], ["C", "2i", 0.1152, 0.6767, 0.2223], ["C", "2i", 0.1824, 0.9148, 0.7306], ["C", "2i", 0.2045, 0.2976, 0.4298], ["H", "2i", 0.074, 0.1351, 0.1213], ["H", "2i", 0.3228, 0.0204, 0.8588], ["H", "2i", 0.3815, 0.3616, 0.431], ["H", "2i", 0.3398, 0.3901, 0.0325], ["H", "2i", 0.3755, 0.7282, 0.0998], ["H", "2i", 0.4338, 0.8819, 0.3398], ["H", "2i", 0.3984, 0.5621, 0.813], ["O", "2i", 0.4678, 0.3286, 0.0947], ["N", "2i", 0.0403, 0.4712, 0.9222], ["N", "2i", 0.1598, 0.3488, 0.5981], ["N", "2i", 0.228, 0.8708, 0.5611], ["N", "2i", 0.3239, 0.7708, 0.2201]], "relaxed_in": "r²SCAN+rVV10", "starting_structure": "a measured one from the Crystallography Open Database"}, "ground_state": {"method": "r²SCAN+rVV10", "program": "dft", "energy_above_hull_meV_per_atom": 188, "magnetic_order": "none"}, "notes_on_the_results": {"notes": ["By Löwdin's projections, N1's p orbital along the axis of Vzz holds 1.52 electrons, and the two across it 1.16 each on average; N2's p orbital along the axis of Vzz holds 1.58 electrons, and the two across it 1.16 each on average; N3's p orbital along the axis of Vzz holds 1.61 electrons, and the two across it 1.16 each on average. These counts move charge from anions to cations, so they compare only between sites with like neighbours, and to about 0.03 electron. In our tests such counts followed large changes of a gradient, but not always those of about 10%.", "Where the asymmetry is near 1, Vzz's sign and axis say little.", "The remaining notes are on the crystal's structure and ground state.", "Its volume ends 8% smaller than in the measured structure from which it began. The calculation leaves out thermal and zero-point expansion.", "In our tests on crystals of molecules, so narrow a gap in r²SCAN+rVV10 was typically 25 to 40% narrower than HSE06's, which may itself be too narrow."]}, "run_times": {"this_property": ["r²SCAN+rVV10 single point with electric field gradients (34 atoms, 160 k-points): 13 s on 16 vCPUs (AMD EPYC).", "r²SCAN+rVV10 single point (34 atoms, 160 k-points): 20 s on 16 vCPUs (AMD EPYC).", "Together these used 8.8 vCPU-minutes."]}}